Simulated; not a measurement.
{"stack_from_the_bottom_up": "W(110) | 4 atomic planes of Mo2N(001) | W(110)", "subject": "The electrical resistance and the adhesion of a thin crystalline layer between two conductors, as at the floor of a via in a chip's wiring.", "series": ["Conductors on both sides of 4 atomic planes of Mo2N(001) (what changes is the conductor, and with it the match of the lattices)", "Liners between two crystals of W(110) (what changes is the liner, which is one sheet, a film of about 1 nm, or a few such films)"], "method": {"structure": "Plane-wave PAW r²SCAN in our DFT code, at 0 K, with a smooth cutoff centred on 510 eV and no spin–orbit coupling. The slab has 116 atoms and 56 Å², with vacuum beyond it and a dipole correction. Its crystals share one plane lattice, at which each bulk was relaxed along the normal. Each lead's outer planes keep that bulk's spacing, and the upper ones move as one block. The rest was relaxed with 14 k-points in the plane and 0.2 eV of Gaussian smearing, without spin.", "search": "The learned potentials PET-MAD-XS and PET-MAD proposed forms, in 675 relaxations and short anneals. Those varied each crystal's translation and twin, and the number of each lead's atoms at its face (by whole formula units), which come from or go to its bulk. 2 of 2 independent searches ended within 0.01 J/m² of PET-MAD's lowest. r²SCAN relaxed 7 forms, and the lowest that kept both leads' crystals whole is given. The faces, their terminations and orientation, and the repeat were chosen, and not searched. The interfaces were kept sharp, so mixing and reaction weren't tried.", "resistance": "Landauer transmission at zero bias between two semi-infinite perfect crystals, from plane-wave PAW DFT in our DFT code, in r²SCAN, PBEsol, LAK (the meta-GGA of Lebeda, Aschebrock and Kümmel) and PBEsol+SOC (with spin–orbit coupling), all on one structure. The junction's potential comes from a slab of 196 atoms, with about 15 Å or more of each crystal, k-points that span 38 Å or more, a Gaussian smearing of 0.1 eV and no search for lower electronic states. Each crystal's potential comes from a bulk run of its own. The plane waves fade out smoothly around 510 eV in r²SCAN, 480 eV in PBEsol, 570 eV in LAK and 480 eV in PBEsol+SOC. The conductance per area, G, is averaged over the electrons' energies at 300 K, with the atoms at rest, and is summed over 90 inequivalent k-points in r²SCAN, on a fixed mesh of 22×8. With G₁ and G₂ the perfect crystals' ballistic conductances, the specific resistance is 1/G − (1/G₁ + 1/G₂)/2, a formula that takes the arriving electrons' directions to be randomised. 1 fΩ m² is 10⁻¹⁵ Ω m².", "adhesion": "The work of adhesion parts two materials. A bare lead is left with a perfect, pure face, for which any atoms come from or go to its bulk, and a film stays on its other side. The stack has the same layers from both ends, so only its upper side was parted. Each half keeps the stack's plane lattice, and was shaken and relaxed by r²SCAN, with no search for reconstructions. The energies are single points with 32 k-points and 0.15 eV of smearing, extrapolated to none, each with a search for lower electronic states, which tries other magnetic orders in r²SCAN only. PBEsol and RPBE use r²SCAN's structures, scaled evenly to their own mean volume of the two leads."}, "checks_and_errors": {"resistance": "This method missed its lab check. On sharp joins of 27 pairs of elemental metals, the main method differed from the resistances measured in cold, mostly sputtered multilayers by a factor of 1.8 on average, with 16 too high, and several off by over threefold. A magnet counted by a quarter of the sum of its two spins' resistances. Without the 4 pairs that mix most in those samples the mean factor was 1.6. Where two pairs' measurements differ by over 75%, it ordered them rightly 83% of the time. Through a layer of h-BN it was many orders of magnitude under the one measurement, whose transferred sheet may not have been in clean contact. We found no usable measurement for a conducting liner, a residue or a compound's join. As a second code, SIESTA with TBtrans repeated 88 of our smaller junctions in PBEsol, on the same structures and by the same formula. Of those, 53 had a liner or residue, and 81 were drawn at random. It gave no result on 2 more. It hadn't finished 2 more. Our DFT code's whole resistance differed from SIESTA's by a median 1.9%, and by at most 17%.", "adhesion": "Works of adhesion missed our lab check, on 12 similar pairs, nearly all with Cu. Clean cells at 0 K differed from the measurements, most of which were made hot, by 99% of their size on average (10 too high).", "our_tests_of_these_stacks": "In 12 stacks, longer leads with refined k-points moved the resistance by under 4%, but by 9% through graphene. In eight, denser k-points moved the work by under 1%. Relaxing 4 Å more of each lead moved the work by up to 3%, and the resistance by up to 4% in six joins and by 5, 9 and 21% through three crystalline films. In 11 such stacks drawn at random, a search of twice the effort from another seed found a form over 0.01 J/m² lower once, by 0.08 J/m². The match matters more: Mo(001) | TiN(001) | Mo(001) had about three times the resistance and twice the adhesion with Mo[100] along TiN[110], atom for atom, as with their cube axes aligned, at 8:9 cells.", "limits": "The film has no vacancies or grain boundaries, and its atoms are at rest, so it lacks a real film's own resistivity, and its resistance needn't rise with its thickness. A real liner is often amorphous, off its formula or oxidised. A small repeat has no widely spaced misfit dislocations, and fixes the crystals' orientation and strain."}, "layers_in_r²SCAN": {"lower W": {"crystal": "bcc", "surface_cells": 8, "principal_strains_in_the_plane_percent": [0.3, -2.5], "strain_along_the_normal_percent": 1.0}, "Mo2N": {"crystal": "fcc metal with ordered N in half of its octahedral holes", "surface_cells": 3, "principal_strains_in_the_plane_percent": [2.7, -0.3], "height_from_its_lowest_atom_to_its_highest_A": 6.37, "mean_and_largest_distance_of_an_atom_from_its_crystal's_site_A": [0.49, 2.83], "least_angle_between_its_closest_rows_of_metal_atoms_and_those_of_the_crystal_below_deg": 8}, "upper W": {"crystal": "bcc", "surface_cells": 8, "principal_strains_in_the_plane_percent": [0.3, -2.5], "strain_along_the_normal_percent": 1.0, "least_angle_between_its_closest_rows_of_metal_atoms_and_those_of_the_crystal_below_deg": 8}, "atoms_added_to_the_lower_and_the_upper_lead's_perfect_face": [0, 0]}, "resistance": {"by_method": {"r²SCAN": {"specific_resistance_fOhm_m2": 2.59, "conductance_per_fOhm_m2": 0.2635, "perfect_crystal's_ballistic_conductance_per_fOhm_m2": 0.832, "percent_of_channels_reflected": 68.3, "change_in_the_resistance_on_every_other_k_point_percent": 3.7}, "PBEsol": {"specific_resistance_fOhm_m2": 2.31, "conductance_per_fOhm_m2": 0.2935, "perfect_crystal's_ballistic_conductance_per_fOhm_m2": 0.914, "percent_of_channels_reflected": 67.9, "change_in_the_resistance_on_every_other_k_point_percent": 4.0}, "LAK": {"specific_resistance_fOhm_m2": 2.98, "conductance_per_fOhm_m2": 0.2291, "perfect_crystal's_ballistic_conductance_per_fOhm_m2": 0.722, "percent_of_channels_reflected": 68.3, "change_in_the_resistance_on_every_other_k_point_percent": 5.8}, "PBEsol+SOC": {"specific_resistance_fOhm_m2": 2.89, "conductance_per_fOhm_m2": 0.24, "perfect_crystal's_ballistic_conductance_per_fOhm_m2": 0.782, "percent_of_channels_reflected": 69.3, "change_in_the_resistance_on_every_other_k_point_percent": 3.9}}, "range_across_methods_as_percent_of_their_mean": 24.7, "what_it_adds_to_a_via_of_10_by_10_nm_in_r²SCAN_ohm": 25.9}, "adhesion": {"Mo2N | upper W": {"work_of_adhesion_J_m2": {"r²SCAN": 4.58, "PBEsol": 4.73, "RPBE": 3.85}, "work_functions_of_the_parted_faces_in_r²SCAN_eV": {"lower half": 3.77, "upper half": 4.93}}}, "with_copper_for_comparison": {"Cu(111) | 4 atomic planes of Mo2N(001) | Cu(111)": {"specific_resistance_fOhm_m2": {"r²SCAN": 2.49, "PBEsol": 2.43, "LAK": 2.53}, "work_of_adhesion_J_m2": {"r²SCAN": 2.37, "PBEsol": 2.6, "RPBE": 1.74}}}, "bonds_and_charges_in_r²SCAN": {"lower W | Mo2N": {"spacing_of_the_two_first_layers_A": 2.25, "their_ranges_of_heights_A": [0.46, 0.23], "pairs_of_the_two_materials": {"W-N": {"shortest_A": 2.13, "within_2.59_A": {"per_nm2": 5.4, "mean_A": 2.16}}, "W-Mo": {"shortest_A": 2.5, "within_3.48_A": {"per_nm2": 43.2, "mean_A": 2.95}}}, "atoms_at_the_interface": {"lower W": {"W": {"atoms": 8, "mean_bader_charge_e": 0.08}}, "Mo2N": {"Mo": {"atoms": 6, "mean_bader_charge_e": 0.65}, "N": {"atoms": 3, "mean_bader_charge_e": -1.51}}}}, "Mo2N | upper W": {"spacing_of_the_two_first_layers_A": 2.25, "their_ranges_of_heights_A": [0.23, 0.46], "pairs_of_the_two_materials": {"N-W": {"shortest_A": 2.13, "within_2.59_A": {"per_nm2": 5.4, "mean_A": 2.16}}, "Mo-W": {"shortest_A": 2.5, "within_3.48_A": {"per_nm2": 43.2, "mean_A": 2.95}}}, "atoms_at_the_interface": {"Mo2N": {"Mo": {"atoms": 6, "mean_bader_charge_e": 0.65}, "N": {"atoms": 3, "mean_bader_charge_e": -1.51}}, "upper W": {"W": {"atoms": 8, "mean_bader_charge_e": 0.08}}}}, "the leads' deeper relaxed planes": {"lower W": {"W": {"atoms": 16, "mean_bader_charge_e": 0.01}}, "upper W": {"W": {"atoms": 16, "mean_bader_charge_e": 0.01}}}, "net_bader_charge_e_per_nm2": {"lower W": 1.4, "Mo2N": -2.7, "upper W": 1.4}}, "notes": ["The Mo2N is partly rebuilt, with its atoms 0.5 Å from its crystal's sites on average, and up to 2.8 Å.", "r²SCAN found moments of up to 0.8 μB in the lower half, counting the slab's far faces.", "RPBE found moments of up to 0.4 μB in the lower half, counting the slab's far faces."], "structure": {"about": "The relaxed slab. Its first 16 atoms and its next 16 are perfect crystal, which the lower and the upper lead continue.", "cell_A": [[4.3681, 0.0, 0.0], [0.0, 12.7199, 0.0], [0.0, 0.0, 42.0]], "atoms_A": [["W", -0.001, 9.541, 8.763], ["W", 2.183, 7.951, 8.763], ["W", -0.001, 6.361, 8.763], ["W", 2.183, 4.771, 8.763], ["W", -0.001, 3.181, 8.763], ["W", 2.183, 1.591, 8.763], ["W", -0.001, 0.001, 8.763], ["W", 2.183, 11.131, 8.763], ["W", -0.001, 7.951, 6.5], ["W", 2.183, 6.361, 6.5], ["W", -0.001, 4.771, 6.5], ["W", 2.183, 3.181, 6.5], ["W", -0.001, 1.591, 6.5], ["W", 2.183, 0.001, 6.5], ["W", -0.001, 11.131, 6.5], ["W", 2.183, 9.541, 6.5], ["W", 2.167, 8.292, 32.933], ["W", 4.352, 9.882, 32.933], ["W", 2.167, 11.472, 32.933], ["W", 4.352, 0.342, 32.933], ["W", 2.167, 1.932, 32.933], ["W", 4.352, 3.522, 32.933], ["W", 2.167, 5.112, 32.933], ["W", 4.352, 6.702, 32.933], ["W", 2.167, 6.702, 35.196], ["W", 4.352, 8.292, 35.196], ["W", 2.167, 9.882, 35.196], ["W", 4.352, 11.472, 35.196], ["W", 2.167, 0.342, 35.196], ["W", 4.352, 1.932, 35.196], ["W", 2.167, 3.522, 35.196], ["W", 4.352, 5.112, 35.196], ["Mo", 0.004, 0.87, 17.662], ["Mo", 4.363, 6.167, 17.833], ["Mo", 4.36, 9.464, 17.82], ["N", -0.004, 4.122, 17.756], ["N", 2.177, 9.784, 17.863], ["N", 4.363, 11.592, 17.823], ["Mo", 2.177, 4.176, 17.756], ["Mo", 2.177, 7.741, 17.896], ["Mo", 2.18, 11.885, 17.893], ["Mo", 2.185, 1.582, 19.596], ["Mo", 2.178, 5.927, 19.779], ["Mo", 2.192, 9.92, 20.08], ["N", 4.363, 1.616, 19.526], ["N", 4.361, 5.813, 19.877], ["N", 0.009, 9.972, 20.026], ["Mo", 4.353, 3.682, 19.792], ["Mo", 4.357, 7.864, 20.138], ["Mo", 4.356, 12.02, 19.978], ["Mo", 2.174, 3.607, 21.557], ["Mo", 2.178, 7.789, 21.903], ["Mo", 2.176, 12.171, 21.717], ["N", 2.171, 5.658, 21.818], ["N", 2.168, 9.855, 22.169], ["N", 2.155, 1.499, 21.669], ["Mo", 4.353, 5.544, 21.916], ["Mo", 4.346, 9.889, 22.1], ["Mo", 4.341, 1.551, 21.615], ["Mo", 4.354, 3.73, 23.799], ["Mo", 4.354, 7.295, 23.939], ["Mo", 4.351, 12.306, 23.802], ["N", 4.354, 1.687, 23.832], ["N", 2.167, 7.349, 23.939], ["N", 2.168, 12.599, 23.872], ["Mo", 2.167, 5.304, 23.863], ["Mo", 2.158, 10.601, 24.034], ["Mo", 2.17, 2.007, 23.875], ["W", 2.166, 0.186, 26.035], ["W", 4.351, 1.858, 25.958], ["W", 2.167, 3.561, 26.06], ["W", 4.351, 5.182, 26.056], ["W", 2.168, 6.841, 26.055], ["W", 4.351, 8.379, 26.288], ["W", 2.166, 9.851, 26.415], ["W", 4.349, 11.348, 26.211], ["W", 2.164, 11.503, 28.47], ["W", 4.349, 0.353, 28.346], ["W", 2.165, 1.926, 28.296], ["W", 4.349, 3.518, 28.323], ["W", 2.165, 5.112, 28.357], ["W", 4.349, 6.685, 28.398], ["W", 2.165, 8.262, 28.509], ["W", 4.349, 9.883, 28.541], ["W", 2.166, 9.881, 30.718], ["W", 4.35, 11.492, 30.691], ["W", 2.166, 0.367, 30.652], ["W", 4.35, 1.943, 30.621], ["W", 2.166, 3.517, 30.626], ["W", 4.35, 5.092, 30.646], ["W", 2.166, 6.674, 30.667], ["W", 4.35, 8.275, 30.705], ["W", -0.004, 11.285, 15.66], ["W", 2.18, 9.613, 15.737], ["W", 4.363, 7.91, 15.636], ["W", 2.179, 6.289, 15.64], ["W", 4.363, 4.631, 15.64], ["W", 2.178, 3.092, 15.407], ["W", -0.004, 1.62, 15.28], ["W", 2.18, 0.124, 15.484], ["W", -0.002, 12.688, 13.225], ["W", 2.181, 11.119, 13.35], ["W", -0.002, 9.545, 13.399], ["W", 2.181, 7.954, 13.373], ["W", -0.003, 6.36, 13.339], ["W", 2.181, 4.787, 13.298], ["W", -0.003, 3.209, 13.187], ["W", 2.181, 1.589, 13.155], ["W", -0.002, 1.591, 10.977], ["W", 2.182, 12.701, 11.004], ["W", -0.002, 11.105, 11.043], ["W", 2.182, 9.53, 11.075], ["W", -0.002, 7.956, 11.069], ["W", 2.182, 6.38, 11.049], ["W", -0.002, 4.799, 11.029], ["W", 2.182, 3.197, 10.991]]}, "run_times": ["r²SCAN relaxation of a bulk crystal, in our DFT code, 2 runs (1 to 6 atoms): 4 to 15 s each on 8 vCPUs (AMD EPYC).", "r²SCAN relaxation of the bulk crystals on their common plane lattice, in our DFT code (6 atoms): 59 s on 16 vCPUs (AMD EPYC).", "search for the stack's forms with the learned potentials PET-MAD-XS and PET-MAD, 2 runs (116 atoms): 1,272 to 1,330 s each on 16 vCPUs (AMD EPYC).", "r²SCAN relaxation of the stack, in our DFT code, 7 runs (114 to 116 atoms): 24 to 64 s each on one H200.", "r²SCAN single point of a strained bulk crystal, in our DFT code (1 atoms): 33 s on 16 vCPUs (AMD EPYC).", "r²SCAN single point, in our DFT code, 4 runs (40 to 116 atoms): 20 to 75 s each on one H200.", "r²SCAN relaxation of one of the parted halves, in our DFT code, 3 runs (40 to 76 atoms): 8 to 20 s each on one H200.", "PBEsol relaxation of a bulk crystal, in our DFT code (1 atoms): 8 s on 16 vCPUs (AMD EPYC).", "PBEsol single point, in our DFT code, 3 runs (40 to 116 atoms): 13 to 39 s each on one H200.", "RPBE relaxation of a bulk crystal, in our DFT code (1 atoms): 7 s on 16 vCPUs (AMD EPYC).", "RPBE single point, in our DFT code, 3 runs (40 to 116 atoms): 13 to 40 s each on one H200.", "r²SCAN transmission in our DFT code (196 atoms): 87 s on one H200.", "PBEsol transmission in our DFT code (196 atoms): 82 s on one H200.", "LAK transmission in our DFT code (196 atoms): 100 s on one H200.", "PBEsol+SOC transmission in our DFT code (196 atoms): 461 s on one H200."]}